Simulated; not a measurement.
{"formula": "Ti2Ga", "space_group": "P6_3/mmc", "property": "orbital make-up of the electronic states", "method": {"name": "r²SCAN, with Löwdin's projections of the states", "program": "our DFT code", "known_error": "In our tests on 61 crystals, our DFT code and VASP agreed within 0.05 eV on a centre and 1 point on a share nine times in ten, but another choice of orbitals often changes a share by 10 to 60% of itself, and typically moves a centre by 0.1 eV, or by 0.3 for an early metal's d and 0.7 for a metal's p."}, "notes": ["Our DFT code projects the states on free atoms' orbitals, made orthogonal by Löwdin's method, and our own script averages over energy, so counts and shares are approximate.", "A shell's centre is the mean energy of the middle 80% of its filled states, over all its element's atoms, and its marks are the means around their 10% and 90% points. Its count includes its share of the bonds, so a formally empty shell has one too.", "Energies are from the Fermi level, and states are counted down to −17 eV. A shell may have gaps between its marks, so its centre is a mean and needn't be a level. Weight in a distant band can pull a mark far out, and the centre too.", "Densities of states are of both spins, and are converged to about 5%, except beside narrow peaks and in dips. Those at the Fermi level are averaged over about 0.1 eV, so beside a steep edge they take in its tail.", "The rest of the states lies in shells that aren't named, such as most elements' outer s, or in no orbital, as between the atoms. Most metals' empty p shells aren't projected on, so their neighbours' counts and shares take in part of that weight.", "The remaining notes are on the crystal's structure and ground state.", "r²SCAN can give a metal moments that are too large, or that the real one lacks, and can choose the wrong order."], "caution": "The crystal's structure or ground state is in some doubt; see the notes after the results.", "values": {"filled_shells": {"Ti 3d": {"electrons_per_atom": 2.9, "centre_eV": -1.32, "lower_mark_eV": -3.8, "upper_mark_eV": -0.2}, "Ga 4s": {"electrons_per_atom": 1.2, "centre_eV": -6.8, "lower_mark_eV": -8.1, "upper_mark_eV": -4.4}, "Ga 4p": {"electrons_per_atom": 2.7, "centre_eV": -2.38, "lower_mark_eV": -4.6, "upper_mark_eV": -1.0}}, "states_at_the_fermi_level_per_eV_per_atom": 0.7, "mean_states_per_eV_per_atom_in_ranges_from_the_fermi_level": {"−1.5 to 0 eV": 0.99, "−0.3 to 0 eV": 0.95, "0 to 0.3 eV": 0.6, "0 to 1.5 eV": 0.88}, "shares_at_the_fermi_level_percent": {"Ti 3d": 88, "Ga 4p": 6, "Ga 4s": 1, "the rest": 6}, "states_at_the_fermi_level_per_eV_per_atom_of_its_element": {"Ti 3d": 0.93, "Ga 4s": 0.012, "Ga 4p": 0.13}}, "structure": {"cell": {"a": 4.519, "c": 5.467}, "sites": [["Ti", "2a", 0, 0, 0], ["Ti", "2c", "1/3", "2/3", 0.25], ["Ga", "2d", "1/3", "2/3", 0.75]], "relaxed_in": "r²SCAN", "starting_structure": "a measured one from the Crystallography Open Database"}, "ground_state": {"method": "r²SCAN", "program": "our DFT code", "energy_above_hull_meV_per_atom": 0, "magnetic_order": "ferromagnetic"}, "notes_on_the_results": {"notes": ["Within 1.5 eV of the Fermi level the density of states, per eV and atom and averaged over about 0.1 eV, is highest (1.31) at +1.10 eV. Within 1.5 eV of the Fermi level it is lowest (0.51) at +0.10 eV.", "The remaining notes are on the crystal's structure and ground state.", "In its magnetic order, a distortion shifts atoms by up to 0.06 Å, which is averaged out in the structure that is given."]}, "run_times": {"this_property": ["Our DFT code, r²SCAN single point with density of states (6 atoms, 567 k-points, 3,468-point k-mesh for the density of states, spin-polarised): 25 s on 16 vCPUs (AMD EPYC)."]}}